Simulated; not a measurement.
{"formula": "LaCu2Al4Si", "space_group": "Pmm2", "property": "electric field gradients and quadrupole couplings", "method": {"name": "r²SCAN", "program": "dft", "known_error": "In our tests on 74 crystals, 83 quadrupole couplings of various elements lay typically 10% from the measured ones, and within 25% four times in five, though small ones can be far off."}, "notes": ["The gradients are for atoms at rest. Vzz is the tensor's principal value of largest size. A coupling is the size of eQVzz/h, for the isotope's tabulated quadrupole moment Q (Stone, IAEA, INDC(NDS)-0833, 2021). A site's number counts its element's sites in the structure's order."], "caution": "Some of these results are doubtful; see the notes after them.", "values": {"sites": {"La": {"Vzz_1e21_V_per_m2": 9.5, "asymmetry": 0.4, "isotope": "139La", "quadrupole_coupling_size_MHz": 47.3, "highest_NQR_line_MHz": 9.98}, "Cu1": {"Vzz_1e21_V_per_m2": -1.95, "asymmetry": 0.52, "Vzz_axis": "along b", "isotope": "63Cu", "quadrupole_coupling_size_MHz": 10.4, "highest_NQR_line_MHz": 5.42}, "Cu2": {"Vzz_1e21_V_per_m2": -0.78, "asymmetry": 0.01, "Vzz_axis": "along c (towards a neighbouring Al)", "isotope": "63Cu", "quadrupole_coupling_size_MHz": 4.15, "highest_NQR_line_MHz": 2.08}, "Al1": {"Vzz_1e21_V_per_m2": -2.21, "asymmetry": 0.05, "isotope": "27Al", "quadrupole_coupling_size_MHz": 7.83, "highest_NQR_line_MHz": 2.35}, "Al2": {"Vzz_1e21_V_per_m2": -2.02, "asymmetry": 0.5, "isotope": "27Al", "quadrupole_coupling_size_MHz": 7.14, "highest_NQR_line_MHz": 2.05}, "Al3": {"Vzz_1e21_V_per_m2": 1.11, "asymmetry": 0.73, "isotope": "27Al", "quadrupole_coupling_size_MHz": 3.92, "highest_NQR_line_MHz": 1.09}, "Al4": {"Vzz_1e21_V_per_m2": -1.42, "asymmetry": 0.55, "isotope": "27Al", "quadrupole_coupling_size_MHz": 5.04, "highest_NQR_line_MHz": 1.44}, "Si": {"Vzz_1e21_V_per_m2": -1.4, "asymmetry": 0.78}}}, "structure": {"cell": {"a": 4.218, "b": 4.232, "c": 7.941}, "sites": [["La", "1a", 0, 0, 0], ["Cu", "1a", 0, 0, 0.4818], ["Cu", "1d", 0.5, 0.5, 0.1602], ["Al", "1b", 0, 0.5, 0.3188], ["Al", "1b", 0, 0.5, 0.6578], ["Al", "1c", 0.5, 0, 0.6501], ["Al", "1d", 0.5, 0.5, 0.8565], ["Si", "1c", 0.5, 0, 0.3127]], "relaxed_in": "r²SCAN", "starting_structure": "a calculated one from the Materials Project"}, "ground_state": {"method": "r²SCAN", "program": "dft", "energy_above_hull_meV_per_atom": 113, "magnetic_order": "none"}, "notes_on_the_results": {"notes": ["At Cu2, a coarser mesh of k-points changes the gradient by 8%.", "By Löwdin's projections, Cu1's d orbitals hold 9.68 electrons, and dxy + dx²−y² − (dxz + dyz)/2 − dz² is −0.01, with z along the axis of Vzz; Cu2's d orbitals hold 9.67 electrons, and dxy + dx²−y² − (dxz + dyz)/2 − dz² is −0.02, with z along the axis of Vzz. These counts move charge from anions to cations, so they compare only between sites with like neighbours, and to about 0.03 electron. A positive imbalance makes Vzz more positive, but uneven p orbitals, which aren't counted, often outweigh it.", "At La, Al1, Al2, Al3, Al4 and Si, a coarser mesh of k-points may change the gradient by up to a quarter, or by 0.04 × 10²¹ V/m² where it is small.", "The remaining notes are on the crystal's structure and ground state.", "The crystal lies 113 meV per atom above another structure of this formula, one built by analogy with a form of LaAu₂Al₄Si, in space group P4/nmm."]}, "run_times": {"this_property": ["r²SCAN single point with electric field gradients, 2 runs (8 atoms): 13 s (1,320 k-points) and 22 s (2,744 k-points) on 16 vCPUs (AMD EPYC).", "r²SCAN single point (8 atoms, 630 k-points): 82 s on 4 vCPUs (Intel Xeon).", "Together these used 15 vCPU-minutes."]}}